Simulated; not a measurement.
{"formula": "NbCr2Si6", "space_group": "C222", "property": "magnetic moments under pressure", "method": {"name": "r²SCAN, from cells of slightly less and more volume with the shape and atoms relaxed, at 0 K", "program": "dft", "known_error": "In our tests of r²SCAN on three strongly magnetic metals, the net moment's fall with pressure was within 12% of the measured one in two of them, but three times too small in YFe₂, and in 29 crystals whose d ln m/d ln V was 1 or more, another meta-GGA found no magnetic order in half, and typically differed by a factor of two in the rest."}, "notes": ["The remaining notes are on the crystal's structure and ground state.", "r²SCAN puts the magnetic metals Cr, Fe and Co too low in energy beside many of their compounds, so one that has been made can seem unstable, most of all where that element is among its competing phases.", "r²SCAN can give a metal moments that are too large, or that the real one lacks, and can choose the wrong order."], "caution": "The crystal's structure or ground state is in some doubt; see the notes after the results.", "values": {"log_moment_slope_with_log_volume": 6.1, "hydrostatic_bulk_modulus_GPa": 184}, "structure": {"cell": {"a": 4.58, "b": 7.823, "c": 6.392}, "sites": [["Nb", "2a", 0, 0, 0], ["Cr", "4k", 0.25, 0.25, 0.6612], ["Si", "4g", 0, 0.335, 0], ["Si", "8l", 0.24, 0.4163, 0.34]], "relaxed_in": "r²SCAN", "starting_structure": "a guess, made by putting other elements into a known structure and scaling its cell"}, "ground_state": {"method": "r²SCAN", "program": "dft", "energy_above_hull_meV_per_atom": 87, "magnetic_order": "antiferromagnetic", "kind_of_order_is_decided_in_this_method": false}, "notes_on_the_results": {"notes": ["With 2% less and more volume (steps of 0.02 in ln V), and the shape and atoms relaxed, in the same magnetic order, the pressure changes by +3.86 and −3.49 GPa, which is a bulk modulus of 184 GPa. Each 1% of volume changes a by 0.37%, b by 0.34% and c by 0.28%.", "The integral of the spin density's size, which is 0.20 μB per atom, changes by −11.42% when squeezed and by +12.97% when stretched, so d ln m/d ln V is 6.10.", "The remaining notes are on the crystal's structure and ground state.", "The magnetic order is undecided, since the lowest states are too close to rank with confidence."]}, "run_times": {"this_property": ["r²SCAN relaxation in a fixed cell, 6 runs (18 atoms, 384 k-points, spin-polarised): from 30 s (1 step) to 88 s (4 steps) on 16 vCPUs (AMD EPYC), summing to 5.4 min."]}}